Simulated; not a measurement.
{"formula": "Ba2NdRuO6", "space_group": "C2/m", "property": "refractive index and optical absorption", "method": {"name": "r²SCAN by independent particles, moved to HSE06's gap, without excitons, local fields, phonons or spin–orbit coupling", "program": "our DFT code", "known_error": "We have no test on magnets or with 4f electrons held in the core, and in our tests on 54 other crystals with direct gaps over 1.2 eV, it missed the refractive index measured below the gap by 3% on average."}, "notes": ["The onsets share the error of HSE06's gap. In our one test on a magnet of a 4d or 5d metal HSE06's gap was about 2 eV wider than the measured one, and in 44 magnetic insulators of 3d metals it missed by 0.7 eV on average.", "The remaining notes are on the crystal's structure and ground state.", "Nd is calculated as trivalent, with its 4f electrons held in the core, so their moment and levels are left out. Its PAW file is pslibrary's, regenerated with an added f projector that was set by agreement with VASP.", "r²SCAN can choose the wrong magnetic order, or give one to a crystal that really has none."], "caution": "Some of these results are doubtful; see the notes after them.", "values": {"refractive_index_at_long_wavelengths": 2.24, "electronic_permittivity": 5.03, "refractive_index_at_589_nm": 2.37, "refractive_index_at_589_nm_by_polarisation": {"at 23° from a": 2.36, "at 47° from b": 2.36, "at 43° from c": 2.41}, "birefringence_at_long_wavelengths": 0.027, "birefringence_at_589_nm": 0.047, "abbe_number": null, "onset_of_direct_absorption_at_1_per_μm_eV": 2.97, "onset_above_band_gap_eV": 0.64, "onset_of_direct_absorption_at_10_per_μm_eV": 3.08, "direct_absorption_at_589_nm_per_μm": 0, "efficiency_of_an_ideal_solar_cell_0.5_μm_thick_by_direct_absorption_percent": 5.2}, "structure": {"cell": {"a": 10.4, "b": 5.999, "c": 6.043, "beta": 125.31}, "sites": [["Ba", "4i", 0.2487, 0, 0.7468], ["Nd", "2a", 0, 0, 0], ["Ru", "2d", 0, 0.5, 0.5], ["O", "4i", 0.2716, 0, 0.228], ["O", "8j", 0.0227, 0.2699, 0.2951]], "relaxed_in": "r²SCAN", "starting_structure": "a calculated one from the Materials Project"}, "ground_state": {"method": "r²SCAN", "program": "our DFT code", "energy_above_hull_meV_per_atom": 0, "magnetic_order_without_4f_moments": "antiferromagnetic"}, "notes_on_the_results": {"notes": ["Every transition is moved up by 1.25 eV, which makes the least direct gap 2.46 eV, as in HSE06. The band gap in HSE06 is 2.33 eV, and without phonons nothing is absorbed between the two.", "The transition across r²SCAN's least direct gap is weak: its Kane energy 2|p|²/m is 0.03 eV, as a mean over polarisations. That is summed over the 2 transitions within about 0.03 eV of the lowest. The first transition at that point whose mean Kane energy is 1 eV or more lies 1.82 eV higher.", "Direct absorption that is under 1 per μm, but can still matter in a thick piece, begins at the least direct gap of 2.46 eV.", "The polarisations' onsets lie close together: their spread, from where one reaches 1 per μm to where all do, is 0.05 eV.", "Up to 9 eV, the mean ε₂, smoothed, has peaks of 4.4 at 3.2 eV, 6.5 at 4.5 eV and 6.9 at 8.0 eV.", "The mean index rises by 0.1462 from 656 to 486 nm, for an Abbe number of 9.4, which doesn't count, since the crystal absorbs at or near those wavelengths.", "Sunlight (AM1.5G) offers 8.4 mA/cm² above the band gap of 2.33 eV, of which a film 500 nm thick on a mirror, with no reflection at its front, absorbs 2.8 by direct transitions. With only the radiative loss of a perfect absorber with that gap, a film's efficiency would be 5.2%. That is as uncertain as the absorption near the edge.", "The shift exceeds the gap that it corrects, so the strength of the absorption near the edge is uncertain. Where that absorption is strong, the index is uncertain too, even at long wavelengths. In a magnet one shift for all transitions is crude, and those within an ion's own shell, which colour many such crystals, are missing. The 4f electrons of Nd are held in the core, so every transition from or to them is missing, and the real crystal can absorb light below these onsets.", "The remaining notes are on the crystal's structure and ground state.", "Without a U, the gap in r²SCAN of a compound with moments on an open d shell can be several times too narrow.", "The ground state leaves out spin–orbit coupling, which is strong on Ru, and can change or remove the moments, and with them the order and any gap."]}, "run_times": {"this_property": ["Our DFT code, HSE06 single point with band energies (20 atoms, 24 k-points, bands at 6 k-points, spin-polarised): 6.0 min on 16 vCPUs (AMD EPYC).", "Our DFT code, r²SCAN single point with independent-particle optics, 2 runs (20 atoms, 120 k-points, spin-polarised): 59 s (1 k-point for the optics, 67 empty bands) and 26 min (104 empty bands) on 16 vCPUs (AMD EPYC).", "Together these used 8.7 vCPU-hours."]}}